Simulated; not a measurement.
{"formula": "BiFeO3", "space_group": "R3c", "property": "relaxed structure and ground state", "method": {"name": "PBE", "program": "dft", "in_general": "The crystal is relaxed with density functional theory in a plane-wave PAW code, using PBE, a GGA functional, with spin. DFT starts from a learned potential's guess (PET-MAD or PET-OMat) where that lies near the starting structure, and from the starting structure too where the guess goes far. A few collinear magnetic orders are tried wherever a moment survives, and the relaxation keeps the starting symmetry unless such an order lowers it. All this is at 0 K, for perfectly ordered crystals, without zero-point energy, spin–orbit coupling, a Hubbard U or long-range dispersion forces.", "caveats": ["Spin–orbit coupling, which is left out, may narrow or close this gap. In our tests on 266 insulators with bismuth, pooled over methods from PBE and r²SCAN to hybrids and G₀W₀, it took 0.45 eV off the gap in the median, and up to 1.7."]}, "structure": {"cell": {"a": 5.62, "c": 14.035}, "sites": [["Bi", "6a", 0, 0, 0], ["Fe", "6a", 0, 0, 0.2227], ["O", "18b", 0.1023, 0.3493, 0.2847]], "relaxed_in": "PBE", "starting_structure": "a measured one from the Crystallography Open Database", "before_relaxation": {"space_group": "R3c", "cell": {"a": 5.579, "c": 13.869}, "sites": [["Bi", "6a", 0, 0, 0], ["Fe", "6a", 0, 0, 0.2202], ["O", "18b", 0.1136, 0.3514, 0.2852]]}}, "values": {"volume_Å3_per_atom": 12.8, "density_g_per_cm3": 8.12, "formation_energy_eV_per_atom": -1.213, "band_gap_eV": 1.06, "least_direct_gap_eV": 1.06, "magnetic_order": "antiferromagnetic", "net_spin_moment_μB_per_formula_unit": 0.0, "largest_atomic_spin_moment_μB": 3.48}, "measured": ["Measured at 298 K: a = 5.579 Å and c = 13.869 Å (Palewicz et al., Acta Crystallographica B, 2007; COD 2102909). The relaxed volume is 2.7% larger. In the measured cell, the relaxed fractional coordinates put every atom within 0.06 Å of its measured place."], "notes_on_the_results": {"notes": ["Relaxed BiFeO₃: space group R3c, 10 atoms in the primitive cell, 12.80 Å³ per atom, 8.12 g/cm³", "Neighbours: Bi has 6 O (3 at 2.30 and 3 at 2.50 Å). Fe has 6 O (3 at 1.95 and 3 at 2.17 Å) [FeO₆ octahedron, uneven bonds, angles 79 to 102°]. O has 2 Fe at 1.95 and 2.17 Å and 2 Bi at 2.30 and 2.50 Å. The shortest Bi–Fe distance is 3.13 Å.", "Formation energy: −1.213 eV per atom, from rhombohedral Bi (space group R-3m), ferromagnetic bcc Fe (space group Im-3m) and O₂ molecules.", "Magnetism: antiferromagnetic, with no net moment. Spins are opposed in all of the Fe–Fe pairs at 4.00 Å and in none at 5.62 Å. The spins form alternating (001) layers, 2.3 Å apart. The pairs that O bridges at over 140° are Fe–O–Fe at 4.00 Å (152°), all opposed. The moments within atomic spheres, whose radii are about 0.4 of each atom's shortest bond and so grow with it, are Fe ±3.48, O ±0.08 μB.", "This is the lowest state found from 11 collinear starts. On the structure relaxed from parallel spins, rougher runs with fewer k-points give the states these energies in meV per Fe, by the share of Fe–Fe pairs that are opposed: this order (all at 3.96 Å and none at 5.57 Å), −277; 2/3 at 3.96 Å and 2/3 at 5.57 Å, −162; half at 3.96 Å and 2/3 at 5.57 Å, −111; half at 3.96 Å and none at 5.57 Å, −105; parallel, 0. With each relaxed and with the full k-points, this state lies 362 meV per Fe below parallel spins. The list leaves out further states, from −75 up. In the list, the state at 0 is a metal.", "Band gap (PBE): 1.06 eV, direct, at a point near k = (0.02, 0, 1.25). The conduction bands are as low at the zone-boundary point k = (0, 0, 1.5), to within 0.01 eV. Spin–orbit coupling, which is left out, may narrow or close this gap. In our tests on 266 insulators with bismuth, pooled over methods from PBE and r²SCAN to hybrids and G₀W₀, it took 0.45 eV off the gap in the median, and up to 1.7. Here k is in the reciprocal axes of the conventional cell."]}, "run_times": {"this_calculation": ["PBE single point, 13 runs: from 5 s (10 atoms, 196 k-points, light settings) to 25 s (10 atoms, 9×9×9 k-mesh, spin-polarised) on 4 vCPUs (Intel Xeon), summing to 2.4 min.", "PBE single point, 4 runs (spin-polarised): from 7 s to 20 s (both of those: 20 atoms, 108 k-points, light settings) on 16 vCPUs, summing to 50 s.", "PBE relaxation, 3 runs (10 atoms, spin-polarised): from 13 s (196 k-points, 7 steps) to 63 s (7×7×7 k-mesh, 8 steps) on 16 vCPUs (Intel Xeon), summing to 1.7 min.", "PBE single point with band energies, 3 runs (10 atoms, 300 k-points, spin-polarised): from 20 s (bands at 86 k-points) to 72 s (bands at 260 k-points) on 16 vCPUs (Intel Xeon), summing to 2.1 min.", "Together these used 84 vCPU-minutes."]}}